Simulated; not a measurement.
{"formula": "SrAgSF", "space_group": "P4/nmm", "property": "Seebeck coefficient against doping and temperature", "of": {"carriers": "electrons"}, "method": {"name": "Boltzmann equation at a constant relaxation time, on r²SCAN's bands with spin–orbit coupling", "program": "The DFT code and BoltzTraP2 26.3.1", "known_error": "In our only tests with gaps over 1 eV in r²SCAN, on three oxides and TiCoSb, whose gaps reach 2.2 eV, it fell short of all 14 measured coefficients, typically by a third. Our checks add no k-points between the lines that a note describes, so a value can occasionally be off by several times what they show, above all where many bands cross near an edge, as in a supercell."}, "notes": ["Each mass is that of one parabolic band with as many electrons and the same conductivity or Seebeck coefficient.", "The values without an axis are for grains of all orientations side by side.", "While one sign of carrier conducts, the coefficient depends on how the relaxation time changes with energy, and not on its length. The second set of values has scattering in proportion to the density of states, which in doped crystals missed measurements by more, nearly always falling short, and sometimes had the wrong sign.", "The highest power factor is sought among the dopings of 10¹⁷ to 10²¹ per cm³ that give the coefficient the carriers' own sign, and leave the Fermi level within 0.5 eV of the gap.", "Doping only moves the Fermi level in the static crystal's bands, which is crude at 10²¹ per cm³. Phonon drag and polarons are left out, and whether the crystal can be so doped or so heated isn't calculated.", "The remaining notes are on the crystal's structure and ground state.", "r²SCAN puts Cu's and Ag's filled d levels too high, so such a compound's gap is typically 0.6 to 1.1 eV too narrow, and can close."], "caution": "Some of these results are doubtful; see the notes after them.", "values": {"net_doping_per_cm3": [1e+18, 1e+19, 1e+20, 1e+21], "seebeck_coefficient_microvolt_per_K": {"300 K": [-373, -186, -57, null], "600 K": [-466, -272, -108, null], "900 K": [-523, -327, -150, null]}, "seebeck_coefficient_with_scattering_by_density_of_states_microvolt_per_K": {"300 K": [-324, -141, -27, null], "600 K": [-410, -217, -58, null], "900 K": [-461, -265, -89, null]}, "seebeck_coefficient_by_axis_microvolt_per_K": {"a": {"300 K": [-373, -186, -59, null], "600 K": [-468, -274, -112, null], "900 K": [-528, -332, -156, null]}, "c": {"300 K": [-372, -184, -53, null], "600 K": [-460, -266, -96, null], "900 K": [-508, -311, -126, null]}}, "conductivity_over_relaxation_time_1e18_per_ohm_m_s": {"300 K": [0.069, 0.68, 5.8, null], "600 K": [0.063, 0.62, 5.5, null], "900 K": [0.057, 0.56, 5.1, null]}, "conductivity_over_relaxation_time_by_axis_1e18_per_ohm_m_s": {"a": {"300 K": [0.077, 0.76, 6.6, null], "600 K": [0.071, 0.7, 6.3, null], "900 K": [0.065, 0.64, 5.9, null]}, "c": {"300 K": [0.053, 0.52, 4.3, null], "600 K": [0.047, 0.46, 3.9, null], "900 K": [0.041, 0.4, 3.4, null]}}, "undoped_seebeck_coefficient_microvolt_per_K": {"900 K": -504}, "undoped_seebeck_coefficient_with_scattering_by_density_of_states_microvolt_per_K": {"900 K": -918}, "undoped_seebeck_coefficient_by_axis_microvolt_per_K": {"a": {"900 K": -395}, "c": {"900 K": -979}}, "undoped_conductivity_over_relaxation_time_1e18_per_ohm_m_s": {"900 K": 0.00024}, "undoped_conductivity_over_relaxation_time_by_axis_1e18_per_ohm_m_s": {"a": {"900 K": 0.0003}, "c": {"900 K": 0.00014}}, "undoped_carriers_of_each_sign_per_cm3": {"900 K": 3300000000000000.0}, "fermi_level_above_the_conduction_band_bottom_eV": {"300 K": [-0.05, 0.03, 0.18, null], "600 K": [-0.15, -0.02, 0.16, null], "900 K": [-0.28, -0.1, 0.13, null]}, "conductivity_mass_in_electron_masses": {"300 K": [0.41, 0.42, 0.49, null], "600 K": [0.45, 0.45, 0.51, null], "900 K": [0.49, 0.5, 0.56, null]}, "seebeck_mass_in_electron_masses": {"300 K": [0.39, 0.39, 0.42, null], "600 K": [0.4, 0.41, 0.43, null], "900 K": [0.42, 0.42, 0.44, null]}, "highest_power_factor_over_relaxation_time_1e10_W_per_m_K2_s": {"300 K": 2.5, "600 K": 6.7, "900 K": 11}, "doping_at_that_power_factor_per_cm3": {"300 K": 2e+19, "600 K": 6e+19, "900 K": 1e+20}, "seebeck_coefficient_at_that_power_factor_microvolt_per_K": {"300 K": -133, "600 K": -138, "900 K": -147}, "gap_of_these_bands_eV": 1.68}, "structure": {"origin_choice": 2, "cell": {"a": 4.066, "c": 9.117}, "sites": [["Ag", "2a", 0.75, 0.25, 0], ["Sr", "2c", 0.25, 0.25, 0.345], ["S", "2c", 0.25, 0.25, 0.8067], ["F", "2b", 0.75, 0.25, 0.5]], "relaxed_in": "r²SCAN", "starting_structure": "a calculated one from the Materials Project"}, "ground_state": {"method": "r²SCAN", "program": "dft", "energy_above_hull_meV_per_atom": 0, "magnetic_order": "none"}, "notes_on_the_results": {"notes": ["The bands have a gap of 1.68 eV, against a gap of 1.70 eV without spin–orbit coupling.", "Within 0.3 eV of their bottom, the conduction bands have minima at Γ (one valley).", "The sums count the calculated bands' states within 1.2 eV of the band edges, with BoltzTraP2's limit on the Fermi function's argument (fd._FD_XMAX) set to 60. For the second set, our script finds the mean squared velocity at each energy in bins of 0.005 meV, on up to eight randomly shifted k-meshes.", "BoltzTraP2 interpolated the bands from 527 k-points that symmetry leaves distinct, and misses further points near the edges by about 1 meV. The crystal's lattice planes lie up to 9.1 Å apart, so each k-point near a band edge was put on a line of 16 across the zone, at right angles to those planes. As a check, the sums were repeated with lines of half as many, and with a Fourier series that is smoother from one line to the next, each time with other random shifts. That changes the given tables of Seebeck coefficients and conductivities by 1% or less, with a coefficient's size taken as at least 86 μV/K and at most 500.", "The undoped values hang on the gap, and the coefficient above all on the assumption that electrons and holes have the same relaxation time. At 900 K they hold only for a perfect crystal, since a real one's defects can outnumber so few carriers. At 300 and 600 K so few carriers cross the gap that they aren't given.", "A null Seebeck coefficient at one doping is where the Fermi level would lie over 0.5 eV beyond the gap, which wasn't calculated."]}, "run_times": {"this_property": ["r²SCAN+SOC single point with band energies, 3 runs (8 atoms, 64 k-points): from 10 s (bands at 40 k-points) to 17 s (bands at 81 k-points) on 16 vCPUs (AMD EPYC), summing to 38 s.", "r²SCAN+SOC single point with band energies, 2 runs (8 atoms, 64 k-points, bands at 185 k-points): 1.9 to 2.5 min each on 4 vCPUs (Intel Xeon).", "BoltzTraP2, band interpolation and Boltzmann transport, 3 runs (8 atoms, 5 bands): from 14 s (282 irreducible k-points) to 16 s (527 irreducible k-points) on 4 vCPUs (AMD EPYC), summing to 45 s.", "BoltzTraP2, band interpolation and search for valleys (8 atoms, 5 bands, 163 irreducible k-points): 2 s on 4 vCPUs (Intel Xeon).", "Together these used 31 vCPU-minutes."]}}